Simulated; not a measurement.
{"material": "amorphous Si₆₅N₂₅H₁₀ at 2.243 g/cm³", "nominal_atomic_percent": {"H": 10.0, "N": 25.0, "Si": 65.0}, "how_its_cells_were_made": "Learned potentials (NEPs) cooled 6 melts of about 108 atoms (starting temperature 3100 to 3500 K) at 6.8 to 27 K/ps, at the stated density. Of several coolings of each, the amorphous one of lowest energy was annealed by the learned potential PET-MAD. The amorphous ones were 6 from NEP89. VASP, in r²SCAN+rVV10 without spin, then relaxed each glass's atoms at 0 K. Springs hindered gas molecules from forming while it was hot. The density is an input. So fast a quench leaves far more dangling bonds than a real film has, and the composition may really crystallise or unmix.", "cell": "Number 4 of 6. One cell's values scatter about the glass's.", "atoms_in_the_cell": {"H": 11, "N": 27, "Si": 71}, "structure": {"method": "A learned potential's quench, last relaxed in r²SCAN+rVV10 by our DFT code.", "cubic_cell_side_angstrom": 12.084, "positions_angstrom": {"H": [[5.97, 10.46, 2.21], [2.09, 11.59, 1.81], [9.62, 10.8, 1.46], [4.35, 9.67, 3.99], [6.35, 5.18, 3.64], [8.41, 8.55, 3.02], [2.12, 10.77, 3.71], [0.08, 0.3, 3.37], [7.56, 6.51, 2.3], [10.53, 10.89, 4.46], [9.9, 1.32, 4.21]], "N": [[4.78, 0.68, 2.7], [5.89, 0.01, 7.41], [8.69, 11.43, 7.67], [6.75, 2.15, 11.19], [11.0, 0.67, 6.31], [4.6, 3.38, 3.35], [2.88, 1.66, 4.84], [0.72, 2.74, 3.09], [5.02, 9.69, 10.47], [7.46, 10.26, 0.04], [6.27, 11.32, 4.61], [0.68, 3.15, 5.95], [9.19, 0.39, 11.55], [7.65, 0.34, 2.09], [8.02, 1.26, 5.87], [3.98, 2.23, 0.19], [5.64, 1.79, 5.25], [8.86, 2.64, 0.95], [5.1, 0.02, 11.96], [9.52, 6.7, 6.26], [11.58, 1.35, 0.99], [9.99, 1.66, 3.26], [4.33, 1.6, 9.48], [6.35, 4.19, 1.21], [6.92, 11.76, 9.91], [7.44, 2.85, 3.48], [2.34, 0.32, 1.25]], "Si": [[2.14, 8.37, 5.95], [3.53, 6.34, 11.74], [4.02, 0.72, 1.12], [2.94, 4.53, 8.0], [0.37, 1.61, 6.8], [6.18, 3.9, 2.89], [8.29, 4.55, 8.51], [1.71, 2.95, 4.51], [5.39, 9.87, 5.04], [0.97, 9.24, 0.28], [1.68, 10.64, 5.13], [10.19, 1.85, 0.06], [8.71, 7.08, 3.09], [10.63, 7.76, 5.35], [4.96, 7.89, 10.53], [0.96, 4.79, 6.61], [3.22, 4.44, 3.36], [6.98, 4.63, 6.5], [4.43, 1.81, 4.03], [5.48, 5.75, 0.95], [11.07, 2.83, 10.16], [2.5, 0.57, 6.21], [2.88, 2.54, 9.15], [9.33, 0.84, 6.97], [7.49, 3.44, 0.09], [11.99, 5.01, 10.36], [9.2, 2.37, 8.78], [2.19, 7.36, 1.3], [10.32, 6.12, 11.57], [11.92, 6.07, 8.29], [10.38, 11.06, 10.73], [9.77, 10.31, 8.57], [4.03, 6.6, 2.81], [1.07, 0.95, 0.19], [8.38, 8.76, 11.62], [5.02, 7.46, 8.26], [0.93, 8.26, 8.1], [8.48, 1.88, 2.48], [11.25, 9.39, 7.02], [6.85, 7.01, 11.63], [1.61, 9.6, 10.05], [4.29, 7.09, 5.2], [8.18, 5.23, 10.8], [6.53, 8.04, 5.61], [1.43, 3.94, 1.97], [6.45, 0.42, 5.84], [7.06, 11.13, 8.27], [6.89, 8.77, 7.88], [0.51, 11.73, 10.38], [3.78, 10.29, 9.28], [7.17, 2.64, 5.2], [11.63, 1.52, 2.72], [0.67, 6.58, 4.96], [8.44, 11.44, 0.86], [8.72, 8.3, 9.22], [4.81, 5.54, 6.95], [9.65, 6.42, 7.98], [8.14, 6.36, 5.28], [10.72, 8.42, 0.07], [4.1, 9.25, 7.1], [11.49, 11.17, 5.57], [0.68, 1.6, 9.1], [0.6, 6.09, 2.51], [2.3, 4.79, 10.42], [2.38, 2.95, 12.03], [6.21, 11.75, 2.89], [7.88, 1.08, 10.36], [6.07, 10.87, 11.2], [5.09, 1.57, 11.1], [10.57, 6.7, 1.74], [4.33, 0.3, 8.21]]}}, "density": {"method": "It's an input.", "g_per_cm3": 2.24}, "pressure": {"method": "The static pressure at that density, in r²SCAN+rVV10 by our DFT code.", "known_error": "It was within 1.5 GPa of VASP's in 19 films. It depends on the quench, and isn't a prediction of a deposited film's stress.", "gpa": -4.0}, "thermal_conductivity": {"method": "Calculated by the harmonic theory of Allen and Feldman, in r²SCAN+rVV10 without spin, by our plane-wave PAW DFT code. That relaxed the cell's atoms again at its volume, to 0.003 eV/Å, and found its force constants by perturbation theory, at 500 eV and the k-point (¼, ¼, ¼). They were interpolated to 4×4×4 wavevectors. The long-ranged forces of the Born charges are left out in this cell, where the filled and empty levels at that k-point, which may be a defect's, lie within 0.5 eV, and the levels there are smeared by 0.05 eV. A mode's diffusivity sums its couplings to the others by the heat flux, and we gave that sum's delta function a Gaussian's standard deviation of 1.2 meV, which is four spacings of the lower half of the modes. The modes have Bose–Einstein statistics, and the structure is frozen at every temperature. Anharmonicity, the long free paths of sound waves, any electrons' heat and a film's interfaces are left out.", "known_error": "It failed its check, and can read far too low. For 17 films of silicon nitride, silicon and carbon at room temperature, it gave a median 0.7 of the measured value, and 0.4 to 1.0 for eight in ten. It told them apart no better than one constant does. Hydrogenated silicon came out at a third of the measured value, and a bulk diamond-like carbon at under a tenth. Three carbon films read 0.8 to 1.5 at room temperature, and 0.4 to 0.9 at 100 K.", "cautions": ["Some of these results are doubtful; see the notes after them."], "at_300_k_w_per_m_k": 0.711, "along_x_y_and_z_at_300_k_w_per_m_k": [0.828, 0.596, 0.71], "by_temperature_w_per_m_k": {"100 K": 0.384, "150 K": 0.529, "200 K": 0.618, "250 K": 0.674, "300 K": 0.711, "400 K": 0.754, "500 K": 0.777, "600 K": 0.791}, "notes_on_the_results": {"cautions": ["In this cell, halving or doubling the Gaussian changes the value at 100 K by 15%."]}}, "run_times": ["r²SCAN+rVV10 relaxation, perturbation theory and Allen–Feldman sums in our DFT code (109 atoms): 730 s on 16 vCPUs (AMD EPYC)."]}